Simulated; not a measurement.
{"formula": "Ni3SnSe2S2", "space_group": "C2", "property": "altermagnetism and spin splitting", "method": {"name": "r²SCAN", "program": "dft", "known_error": "Its classing of a given order agreed with a second analysis for all 137 antiferromagnets in our tests, so it is as sure as the calculated order and structure."}, "notes": ["These values belong to the calculated collinear order, which may well not be the real one, and another order would have others.", "The values leave out spin–orbit coupling.", "The remaining notes are on the crystal's structure and ground state.", "Without a U, r²SCAN can turn an insulating sulfide or selenide with moments into a metal, as r²SCAN did GaV₄S₈ in our tests, though most such metals had no gap in HSE06 either.", "r²SCAN can give a metal moments that are too large, or that the real one lacks, and can choose the wrong order."], "caution": "The crystal's structure or ground state is in some doubt; see the notes after the results.", "structure": {"cell": {"a": 12.119, "b": 5.326, "c": 5.614, "beta": 119.75}, "sites": [["Ni", "2a", 0, 0, 0], ["Ni", "4c", 0.2335, 0.4208, 0.2124], ["Sn", "2b", 0, 0.4384, 0.5], ["Se", "4c", 0.1361, 0.7161, 0.3598], ["S", "4c", 0.1357, 0.1453, 0.881]], "relaxed_in": "r²SCAN", "starting_structure": "a calculated one from the Open Quantum Materials Database"}, "values": {"is_altermagnet": false, "largest_spin_moment_within_a_sphere_μB": 0.94}, "ground_state": {"method": "r²SCAN", "program": "dft", "energy_above_hull_meV_per_atom": 109, "magnetic_order": "antiferromagnetic"}, "notes_on_the_results": {"notes": ["In the calculated order, spins are parallel out to 3.33 Å, and opposed in half of the Ni2–Ni2 pairs at 3.73 Å and in all of the Ni1–Ni2 pairs at 3.95 Å. An element's sites are numbered as they come in the structure. The real crystal's pattern can be another.", "It isn't an altermagnet, since a translation takes one spin's atoms to the other's, which makes the two spins' bands the same at every k-point. None of the orders that were searched is one.", "The remaining notes are on the crystal's structure and ground state.", "In its magnetic order, a distortion strains the crystal by up to 0.6% and shifts atoms by up to 0.01 Å, which is averaged out in the structure that is given."]}}